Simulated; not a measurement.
{"material": "amorphous B₃₂Ti₃₀Ta₂₃W₁₅", "nominal_atomic_percent": {"B": 32.0, "Ta": 23.0, "Ti": 30.0, "W": 15.0}, "how_its_cells_were_made": "The learned potential PET-MAD-S 1.6 cooled 6 melts of about 100 atoms (starting temperature 4400 to 4500 K) at 120 K/ps, with its pressure corrected to DFT's, to 45% of their starting temperature, and then to 300 K in a few ps. VASP, in r²SCAN at one k-point, without spin, then relaxed each glass's atoms and volume at 0 K. So fast a quench leaves more disorder than a real glass has, and the composition may really crystallise or unmix.", "cell": "Number 3 of 6. One cell's values scatter about the glass's.", "atoms_in_the_cell": {"B": 31, "Ta": 23, "Ti": 30, "W": 15}, "structure": {"method": "A learned potential's quench, relaxed in r²SCAN by VASP.", "cubic_cell_side_angstrom": 11.096, "positions_angstrom": {"B": [[6.23, 1.85, 5.98], [4.02, 4.97, 1.64], [6.44, 4.94, 4.01], [7.49, 6.6, 1.66], [8.94, 9.92, 6.9], [2.6, 4.41, 6.2], [9.26, 4.45, 5.31], [6.87, 0.49, 10.18], [9.32, 2.19, 9.8], [8.32, 7.34, 8.49], [0.7, 7.78, 0.05], [4.86, 2.71, 0.23], [7.75, 6.91, 6.75], [3.32, 0.26, 2.08], [9.16, 8.95, 8.58], [9.11, 9.68, 0.99], [3.16, 6.22, 2.66], [1.02, 0.61, 3.99], [3.39, 7.87, 2.12], [3.34, 6.05, 6.11], [7.07, 4.3, 8.84], [6.34, 10.87, 3.38], [8.65, 3.71, 9.37], [10.41, 5.75, 5.52], [7.64, 2.28, 1.75], [1.64, 5.3, 9.39], [3.41, 9.86, 5.62], [4.24, 7.1, 9.53], [6.39, 10.85, 8.77], [1.06, 0.95, 7.98], [8.74, 5.35, 1.75]], "Ta": [[0.18, 5.5, 0.28], [4.71, 9.61, 2.02], [3.98, 8.12, 7.3], [8.14, 5.67, 10.5], [3.23, 0.93, 11.04], [6.9, 9.03, 7.44], [0.33, 1.24, 10.14], [7.64, 9.21, 10.35], [4.23, 4.7, 4.1], [1.18, 7.39, 2.26], [9.6, 7.52, 1.45], [2.16, 9.58, 0.65], [7.17, 2.07, 8.0], [10.52, 5.1, 3.2], [9.89, 7.8, 6.72], [1.2, 1.33, 1.78], [7.36, 9.0, 2.18], [5.77, 6.69, 5.67], [3.81, 2.59, 2.27], [6.4, 4.38, 1.65], [2.16, 2.9, 8.15], [2.47, 3.66, 10.84], [1.07, 6.04, 7.24]], "Ti": [[2.93, 6.49, 0.21], [10.37, 10.76, 5.32], [4.27, 2.8, 6.38], [3.34, 7.68, 4.49], [2.2, 9.92, 3.58], [10.64, 10.16, 2.57], [1.49, 8.82, 6.32], [10.38, 7.12, 9.42], [5.17, 4.78, 10.35], [4.9, 1.7, 9.3], [9.04, 5.13, 7.52], [4.85, 11.08, 7.06], [0.26, 3.72, 6.06], [2.5, 10.57, 8.76], [6.88, 4.25, 6.15], [1.9, 7.9, 9.19], [8.81, 0.68, 0.46], [6.25, 2.36, 3.82], [4.31, 0.59, 4.28], [4.75, 9.49, 9.74], [1.59, 5.7, 4.59], [5.46, 6.86, 2.85], [10.23, 1.94, 7.66], [8.34, 8.9, 4.73], [1.96, 0.61, 6.02], [8.3, 6.31, 4.24], [9.53, 3.32, 0.79], [6.22, 6.51, 8.5], [5.76, 7.43, 0.26], [5.93, 0.87, 1.28]], "W": [[8.4, 0.66, 3.15], [10.68, 9.67, 10.55], [2.07, 2.79, 4.44], [7.24, 11.09, 5.51], [10.82, 7.78, 4.29], [7.1, 2.75, 10.65], [3.6, 5.38, 8.26], [1.81, 4.43, 2.21], [11.04, 10.19, 7.88], [8.69, 2.27, 5.61], [10.61, 2.07, 3.76], [8.3, 3.65, 3.43], [5.42, 9.25, 4.83], [10.84, 3.96, 9.25], [8.76, 0.08, 8.82]]}}, "density": {"method": "The volume that VASP's r²SCAN gave after the learned potential's quench.", "known_error": "Against 31 measured amorphous metals it was 3% high on average, and its root-mean-square error in a change was 9%.", "g_per_cm3": 10.6}, "resistivity": {"method": "Calculated by the Kubo–Greenwood formula, in r²SCAN without spin, by our plane-wave PAW DFT code, at 500 eV on a shifted 3×3×3 mesh. The formula's delta function is broadened to a half-width of 0.1 eV at 1/e of its height. The conductivity is averaged over the axes. The structure is VASP's relaxed one, with no thermal motion, so the temperature enters only by the Fermi function. Spin–orbit coupling, localisation beyond the cell, and a real sample's impurities, voids and surfaces are left out.", "known_error": "It narrowly missed our bar on 93 measured amorphous metals with under 40% of Mn, Fe and Co. It was about 10% low on average, and the root-mean-square error of the logarithm was 26% (32% among films), against 53% for one constant. By a split made afterwards, the 71 that are based on transition metals give 21% against 28%, with 83% of clearly different pairs in the right order, where our bar is 85%. All ten that measure over 300 µΩ cm came out at 0.4 to 0.7 of that. Only one of the 93 held nitrogen, and none was a boride or phosphide of an early transition metal.", "at_300_k_microohm_cm": 192.0, "at_other_broadenings_microohm_cm": {"0.05 eV": 191.0, "0.2 eV": 183.0, "0.4 eV": 174.0}, "notes_on_the_results": {"cautions": ["Among the checked alloys that were calculated at 100 to 200 µΩ cm, one constant did as well as this method (22%), so a small difference from another such alloy may not be real."]}}, "density_of_states": {"method": "Our sums over the same levels, in r²SCAN without spin, by our plane-wave PAW DFT code, each broadened by exp(−x²/s²) with s = 0.15 eV, and counting both spins.", "known_error": "It wasn't checked against measurements. A measured Sommerfeld coefficient is larger than the bare one, by the electrons' coupling to vibrations and spins.", "at_the_fermi_level_per_ev_and_atom": 0.62}, "run_times": ["r²SCAN ground state and Kubo–Greenwood sums in our DFT code (99 atoms): 181 s on 16 vCPUs (AMD EPYC)."]}